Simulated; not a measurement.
{"formula": "V2NiRh3", "space_group": "Cmmm", "property": "magnetic moments under pressure", "method": {"name": "r²SCAN, from cells of slightly less and more volume with the shape and atoms relaxed, at 0 K", "program": "dft", "known_error": "In our tests of r²SCAN on three strongly magnetic metals, the net moment's fall with pressure was within 12% of the measured one in two of them, but three times too small in YFe₂, and in 29 crystals whose d ln m/d ln V was 1 or more, another meta-GGA found no magnetic order in half, and typically differed by a factor of two in the rest."}, "notes": ["The remaining notes are on the crystal's structure and ground state.", "r²SCAN can give a metal moments that are too large, or that the real one lacks, and can choose the wrong order."], "values": {"log_moment_slope_with_log_volume": 4.99, "hydrostatic_bulk_modulus_GPa": 244}, "structure": {"cell": {"a": 3.816, "b": 11.431, "c": 3.57}, "sites": [["V", "4i", 0, 0.3386, 0], ["Ni", "2a", 0, 0, 0], ["Rh", "2c", 0.5, 0, 0.5], ["Rh", "4j", 0, 0.1662, 0.5]], "relaxed_in": "r²SCAN", "starting_structure": "a calculated one from the Alexandria database"}, "ground_state": {"method": "r²SCAN", "program": "dft", "energy_above_hull_meV_per_atom": 5, "magnetic_order": "ferrimagnetic"}, "notes_on_the_results": {"notes": ["With 2% less and more volume (steps of 0.02 in ln V), and the shape and atoms relaxed, in the same magnetic order, the pressure changes by +5.13 and −4.62 GPa, which is a bulk modulus of 244 GPa. Each 1% of volume changes a by 0.36%, b by 0.32% and c by 0.32%.", "The integral of the spin density's size, which is 0.43 μB per atom, changes by −9.39% when squeezed and by +10.59% when stretched, so d ln m/d ln V is 4.99. The net moment changes by −0.014 and +0.021 μB per formula unit."]}, "run_times": {"this_property": ["r²SCAN relaxation in a fixed cell, 6 runs (6 atoms, 1,080 k-points, spin-polarised): from 14 s (1 step) to 22 s (3 steps) on 16 vCPUs (AMD EPYC), summing to 1.8 min."]}}